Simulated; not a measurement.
{"material": "amorphous SiO₂/largely crystalline HfO₂ with an oxide layer of 75% Ge and 25% Zr", "family": "dipole layers between amorphous silica and largely crystalline hafnia", "design": {"dopant": "Zr", "codopant": "Ge", "share": 75}, "added_cations_1e14_per_cm2": {"Ge": 5.44, "Zr": 1.81}, "method": "Learned potentials made this structure. NEP89 quenched the two films, and PET-MAD relaxed them, and then, with every mass set to 25 u, melted the middle of the stack at 5000 K, held it at 3200 K for 4.5 ps, cooled it to 1400 K in 9 ps and then to 100 K, and relaxed it. r²SCAN at 500 eV (PAW, Γ point, dipole correction) then relaxed it for up to 12 steps, towards 0.12 eV/Å. Atoms tagged 0 stayed where the potentials put them, and those tagged 2 moved as one body. The undoped stacks' and crystalline oxides' values were calculated beforehand in the DFT code, with the same PAW files. A threshold shift is the vacuum step of a blank, which is the same stack with a layer of HfO₂, less this stack's.", "check_against_measurements": "This method missed its check: for six elements, differences between mean shifts were 0.32 V off, where 0.25 was allowed and predicting no change gives 0.44. That supports a large change's direction, and not its size. The other quantities are unchecked. No measured shift was compared for Ge. No measured shift was compared for Zr.", "limits": "There is no silicon channel, gate metal or fixed charge, and the layer was put at the interface by hand. The potentials have no explicit long-range electrostatics. PET-MAD's energies favour large dipoles more than r²SCAN's do, so it probably exaggerates differences between layers. The slab's free faces can set its gap. The melt's height is fixed by an assumed volume for each oxide, which the added thickness mostly repeats.", "note": "This is one small glass. Its step scatters from glass to glass by 0.6 to 1.2 V, depending on the layer, so only the mean of many is a prediction. A state's shares are as the DFT code divides it among the atoms, and another division would give other shares.", "zero_of_the_shifts": "The blank only adds HfO₂ to HfO₂, which should shift nothing, yet its vacuum step lies 0.26 ± 0.05 V from that of the stack with no layer, for an unknown cause. So the zero of these shifts is unsure by about that much, and those from the blank were mostly more negative than the measured ones. This layer's mean shift is negative from the blank and positive from the stack with no layer, so the calculation doesn't show which way it moves a threshold.", "threshold_shift_of_all_cells_V": {"mean": -0.076, "standard_error": 0.07, "cells": 124, "mean_from_the_stack_with_no_layer": 0.179}, "r2SCAN": {"vacuum_step_hafnia_less_silica_eV": 1.106, "slab_gap_eV": 0.873, "highest_filled_state_shares": {"O": 0.95, "Si": 0.0, "Hf": 0.05, "Ge": 0.0, "Zr": 0.0}, "lowest_empty_state_shares": {"O": 0.5, "Si": 0.05, "Hf": 0.0, "Ge": 0.45, "Zr": 0.0}, "threshold_shift_V": -2.122, "largest_force_left_eV_per_angstrom": 0.301, "dopants": {"Ge": {"effective_coordination_number": 3.82, "oxygen_bond_angstrom": 1.746, "share_of_its_oxygens_on_Si": 0.57, "share_of_its_oxygens_on_Hf": 0.38}, "Zr": {"effective_coordination_number": 4.92, "oxygen_bond_angstrom": 2.082, "share_of_its_oxygens_on_Si": 0.5, "share_of_its_oxygens_on_Hf": 0.5}}, "Si_O_Si_bridges": 37, "oxygens_on_one_Si": 22, "O_O_bonds": 0}, "structure_from_the_learned_potentials": {"cell_angstrom": [10.5, 10.5, 29.0], "elements": "O Si O O O Si Si Si Si O O Si O O O O Si O O O O O O Si O Si O O O O O Si O O O O Si O O Si O O Si O Si Si O O O Si Si Si Si O Si Si O Si O O O Si Si O O O O O O O O O O Hf O O O Hf Hf Hf O O O Hf O O O O Hf Hf Hf Hf O Hf Hf O O O O O Hf Hf O O O Hf Hf Hf O O O O O O O Hf O O O O O O O Hf O O Hf Hf Hf O O Hf O O O O Hf O O O O O O Hf Ge O O O O O O O Ge Ge O Ge O O Zr O O O O Zr O Ge O Ge", "tags": "100111011111110000011000110101110111101010111000010100011101000001110001222211122121211111112122112221212221222211121112211212122111221122112212111111111111111111111111", "positions_angstrom": [[5.28, 8.94, 12.154], [4.524, 10.298, 5.707], [1.972, 4.996, 6.253], [3.334, 0.223, 9.559], [0.754, 3.98, 9.124], [4.584, 4.353, 13.913], [3.104, 3.962, 6.824], [8.734, 6.06, 13.606], [5.077, 8.084, 10.803], [0.952, 7.991, 10.348], [5.167, 5.466, 12.864], [4.792, 0.766, 16.732], [5.09, 2.168, 9.541], [7.643, 2.424, 9.605], [4.598, 0.019, 7.345], [3.506, 0.895, 5.044], [0.924, 6.164, 6.719], [7.426, 4.479, 6.1], [9.435, 8.549, 8.417], [6.086, 1.679, 16.262], [6.228, 4.173, 10.902], [1.912, 10.171, 6.649], [0.801, 6.593, 8.288], [9.848, 1.529, 6.052], [8.95, 7.705, 13.6], [6.336, 5.538, 11.753], [3.828, 8.836, 5.483], [6.254, 0.345, 13.844], [4.62, 3.964, 6.156], [1.808, 7.035, 12.612], [2.226, 5.493, 10.59], [10.355, 7.482, 9.262], [3.237, 8.404, 8.002], [3.075, 3.903, 13.517], [6.023, 6.797, 10.785], [0.936, 8.612, 14.538], [3.804, 1.592, 10.322], [7.57, 10.186, 7.301], [6.816, 0.469, 11.145], [2.565, 8.672, 6.527], [8.308, 2.129, 14.369], [9.697, 3.078, 6.458], [8.103, 1.229, 10.595], [3.518, 7.724, 10.722], [2.111, 7.059, 11.043], [2.15, 1.126, 5.927], [9.974, 0.565, 7.365], [9.91, 5.659, 6.335], [6.497, 2.114, 6.688], [2.316, 4.226, 9.591], [7.138, 0.727, 6.117], [9.458, 1.587, 13.313], [8.919, 4.444, 6.806], [8.658, 4.427, 8.425], [4.135, 9.626, 8.63], [6.262, 3.275, 9.586], [5.353, 8.981, 9.469], [2.029, 7.355, 14.169], [6.092, 4.233, 8.303], [4.192, 1.15, 11.848], [2.488, 2.455, 6.823], [8.942, 10.105, 8.183], [6.124, 3.7, 6.759], [1.508, 7.546, 6.045], [8.492, 1.073, 5.272], [8.986, 1.894, 11.766], [8.906, 0.17, 9.689], [9.456, 6.374, 10.057], [3.309, 4.565, 8.289], [6.03, 0.002, 5.171], [0.724, 1.404, 5.194], [2.751, 2.836, 10.324], [3.623, 2.768, 22.138], [5.373, 3.884, 22.419], [0.126, 5.295, 21.937], [5.366, 5.255, 23.888], [3.834, 7.576, 18.606], [2.397, 9.689, 15.843], [7.104, 5.454, 19.869], [7.126, 1.302, 23.529], [7.123, 0.045, 21.947], [1.38, 0.881, 15.827], [1.872, 0.005, 23.901], [5.317, 3.092, 18.557], [7.12, 8.019, 22.13], [2.299, 7.906, 16.803], [7.165, 2.079, 18.598], [0.671, 6.308, 17.803], [1.637, 7.857, 18.702], [3.556, 0.199, 19.632], [7.556, 5.937, 16.728], [1.572, 1.795, 17.56], [3.611, 5.295, 21.938], [9.063, 2.833, 18.81], [8.876, 3.883, 22.422], [8.869, 5.258, 23.889], [0.612, 3.491, 18.662], [8.957, 1.459, 20.285], [8.878, 0.006, 23.899], [5.373, 0.006, 23.902], [5.37, 9.136, 22.429], [3.817, 5.885, 19.865], [3.62, 0.044, 21.945], [9.081, 4.45, 17.25], [0.125, 2.768, 22.14], [3.616, 6.546, 23.523], [1.873, 3.886, 22.426], [0.005, 0.057, 19.842], [0.124, 0.046, 21.941], [0.119, 8.02, 22.133], [5.377, 2.448, 23.948], [1.865, 7.699, 23.952], [5.509, 9.46, 20.264], [5.735, 7.118, 16.803], [5.592, 6.813, 20.166], [3.624, 1.299, 23.529], [5.332, 4.207, 20.268], [8.68, 4.195, 20.235], [5.04, 10.178, 17.917], [1.876, 2.448, 23.956], [5.371, 7.696, 23.951], [1.947, 5.984, 15.021], [9.198, 9.852, 15.862], [7.118, 6.549, 23.518], [10.199, 1.18, 18.111], [7.116, 5.294, 21.933], [5.871, 8.197, 18.619], [8.871, 9.136, 22.425], [0.125, 1.297, 23.529], [5.105, 1.533, 19.894], [1.186, 3.683, 16.217], [7.158, 0.392, 19.858], [7.127, 2.769, 22.135], [8.866, 7.698, 23.95], [6.639, 4.585, 18.065], [10.381, 8.982, 18.396], [1.869, 9.136, 22.426], [3.618, 8.019, 22.139], [7.514, 9.579, 18.153], [1.96, 1.411, 19.674], [1.87, 5.256, 23.899], [8.874, 2.449, 23.956], [8.806, 9.51, 20.379], [0.119, 6.55, 23.522], [8.957, 8.906, 17.344], [8.862, 7.398, 16.502], [2.413, 10.242, 17.867], [7.851, 5.68, 12.283], [7.783, 5.582, 14.825], [4.095, 0.113, 15.474], [9.642, 10.461, 13.309], [5.639, 3.107, 13.844], [0.337, 4.714, 17.423], [9.696, 9.077, 14.368], [10.146, 5.273, 13.6], [6.603, 1.881, 14.585], [3.871, 1.966, 17.494], [7.61, 6.963, 18.692], [1.203, 4.107, 14.193], [1.839, 9.333, 20.266], [0.277, 2.448, 13.577], [4.6, 5.015, 15.383], [3.396, 8.064, 14.63], [3.79, 6.45, 16.513], [3.846, 4.887, 18.102], [9.72, 4.632, 9.783], [1.994, 6.483, 20.082], [5.56, 0.138, 12.285]]}, "structure_after_r2SCAN": {"cell_angstrom": [10.5, 10.5, 29.0], "elements": "O Si O O O Si Si Si Si O O Si O O O O Si O O O O O O Si O Si O O O O O Si O O O O Si O O Si O O Si O Si Si O O O Si Si Si Si O Si Si O Si O O O Si Si O O O O O O O O O O Hf O O O Hf Hf Hf O O O Hf O O O O Hf Hf Hf Hf O Hf Hf O O O O O Hf Hf O O O Hf Hf Hf O O O O O O O Hf O O O O O O O Hf O O Hf Hf Hf O O Hf O O O O Hf O O O O O O Hf Ge O O O O O O O Ge Ge O Ge O O Zr O O O O Zr O Ge O Ge", "tags": "100111011111110000011000110101110111101010111000010100011101000001110001222211122121211111112122112221212221222211121112211212122111221122112212111111111111111111111111", "positions_angstrom": [[5.467, 8.953, 12.168], [4.524, 10.298, 5.707], [1.972, 4.996, 6.253], [3.346, 0.253, 9.533], [0.805, 3.892, 9.252], [4.559, 4.378, 14.028], [3.104, 3.962, 6.824], [8.646, 6.2, 13.788], [5.132, 8.096, 10.863], [1.072, 8.121, 10.264], [5.168, 5.471, 12.946], [4.82, 0.935, 16.869], [5.11, 2.198, 9.562], [7.676, 2.451, 9.605], [4.598, 0.019, 7.345], [3.506, 0.895, 5.044], [0.924, 6.164, 6.719], [7.426, 4.479, 6.1], [9.435, 8.549, 8.417], [6.179, 1.746, 16.363], [6.271, 4.205, 10.935], [1.912, 10.171, 6.649], [0.801, 6.593, 8.288], [9.848, 1.529, 6.052], [8.748, 7.857, 13.694], [6.35, 5.548, 11.858], [3.828, 8.836, 5.483], [6.307, 0.382, 13.915], [4.62, 3.964, 6.156], [1.554, 7.124, 12.59], [2.216, 5.59, 10.547], [10.426, 7.619, 9.294], [3.237, 8.404, 8.002], [3.052, 3.972, 13.583], [6.02, 6.769, 10.819], [0.689, 8.574, 14.797], [3.853, 1.579, 10.363], [7.57, 10.186, 7.301], [6.805, 0.571, 11.176], [2.565, 8.672, 6.527], [8.279, 2.252, 14.346], [9.697, 3.078, 6.458], [8.128, 1.262, 10.629], [3.555, 7.777, 10.878], [2.128, 7.148, 11.12], [2.15, 1.126, 5.927], [9.974, 0.565, 7.365], [9.91, 5.659, 6.335], [6.497, 2.114, 6.688], [2.416, 4.252, 9.665], [7.138, 0.727, 6.117], [9.477, 1.686, 13.367], [8.919, 4.444, 6.806], [8.658, 4.427, 8.425], [4.135, 9.626, 8.63], [6.291, 3.296, 9.63], [5.334, 8.958, 9.476], [1.912, 7.622, 14.124], [6.092, 4.233, 8.303], [4.209, 1.098, 11.864], [2.488, 2.455, 6.823], [8.942, 10.105, 8.183], [6.124, 3.7, 6.759], [1.508, 7.546, 6.045], [8.492, 1.073, 5.272], [9.054, 1.896, 11.768], [8.877, 0.164, 9.683], [9.569, 6.45, 10.117], [3.309, 4.565, 8.289], [6.03, 0.002, 5.171], [0.724, 1.404, 5.194], [2.819, 2.866, 10.373], [3.609, 2.977, 22.305], [5.359, 4.094, 22.587], [0.112, 5.504, 22.105], [5.352, 5.465, 24.056], [3.805, 7.838, 18.869], [2.418, 9.912, 15.769], [7.094, 5.638, 20.045], [7.112, 1.511, 23.696], [7.109, 0.254, 22.114], [1.341, 1.061, 15.904], [1.858, 0.215, 24.068], [5.313, 3.259, 18.777], [7.106, 8.228, 22.297], [2.691, 8.158, 16.725], [7.169, 2.243, 18.77], [1.309, 6.374, 17.557], [1.76, 8.134, 18.684], [3.55, 0.341, 19.783], [7.5, 6.099, 16.903], [1.575, 1.892, 17.681], [3.597, 5.505, 22.105], [9.066, 3.009, 18.984], [8.862, 4.093, 22.59], [8.856, 5.468, 24.057], [0.65, 3.651, 18.75], [8.986, 1.649, 20.434], [8.864, 0.215, 24.066], [5.359, 0.216, 24.07], [5.356, 9.346, 22.597], [3.753, 6.13, 20.084], [3.606, 0.253, 22.113], [9.179, 4.783, 17.441], [0.111, 2.978, 22.307], [3.602, 6.756, 23.69], [1.859, 4.095, 22.593], [-0.006, 0.195, 19.999], [0.111, 0.256, 22.109], [0.105, 8.23, 22.3], [5.363, 2.658, 24.116], [1.851, 7.908, 24.12], [5.527, 9.64, 20.41], [5.61, 7.127, 17.015], [5.577, 6.991, 20.311], [3.61, 1.508, 23.696], [5.342, 4.403, 20.451], [8.678, 4.378, 20.386], [4.999, 10.326, 18.039], [1.862, 2.658, 24.123], [5.357, 7.906, 24.118], [2.204, 6.235, 14.911], [9.044, 10.035, 15.985], [7.104, 6.758, 23.686], [10.208, 1.332, 18.27], [7.102, 5.504, 22.101], [5.838, 8.361, 18.768], [8.857, 9.346, 22.593], [0.111, 1.507, 23.697], [5.098, 1.691, 20.055], [1.223, 3.864, 16.262], [7.161, 0.563, 20.033], [7.113, 2.979, 22.302], [8.852, 7.908, 24.117], [6.686, 4.709, 18.235], [10.38, 9.097, 18.476], [1.855, 9.346, 22.593], [3.604, 8.229, 22.306], [7.483, 9.754, 18.303], [2.008, 1.583, 19.78], [1.856, 5.466, 24.067], [8.86, 2.658, 24.123], [8.805, 9.688, 20.515], [0.105, 6.76, 23.69], [8.909, 9.079, 17.487], [8.816, 7.573, 16.625], [2.361, 10.376, 17.944], [7.851, 5.733, 12.407], [7.682, 5.71, 14.98], [4.119, 0.365, 15.566], [9.668, 10.564, 13.444], [5.584, 3.102, 13.897], [0.442, 4.894, 17.532], [9.538, 9.181, 14.538], [10.106, 5.498, 13.852], [6.599, 1.933, 14.678], [3.917, 2.147, 17.607], [7.585, 7.134, 18.822], [1.189, 4.28, 14.297], [1.836, 9.518, 20.382], [0.251, 2.644, 13.584], [4.585, 4.991, 15.52], [3.032, 8.752, 14.115], [3.669, 6.337, 16.722], [3.844, 5.021, 18.356], [9.985, 4.962, 9.376], [1.905, 6.73, 20.097], [5.613, 0.158, 12.374]]}, "run_times": ["melt and quench of 2 cells with the learned potential PET-MAD, 64 runs (168 atoms): 2,061 to 5,232 s each on 4 vCPUs (AMD EPYC, Intel Xeon).", "r²SCAN relaxation, 128 runs (168 atoms): 105 to 713 s each on 16 vCPUs (AMD EPYC, Intel Xeon).", "HSE06 single point, 3 runs (168 atoms): 410 to 518 s each on 16 vCPUs (AMD EPYC)."]}